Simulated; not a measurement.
{"formula": "RaClF", "space_group": "P4/nmm", "property": "electric field gradients and quadrupole couplings", "method": {"name": "r²SCAN+rVV10", "program": "dft", "known_error": "In our tests on 74 crystals, 83 quadrupole couplings of various elements lay typically 10% from the measured ones, and within 25% four times in five, though small ones can be far off."}, "notes": ["The gradients are for atoms at rest. Vzz is the tensor's principal value of largest size. A coupling is the size of eQVzz/h, for the isotope's tabulated quadrupole moment Q (Stone, IAEA, INDC(NDS)-0833, 2021).", "We haven't compared a gradient at Ra with measurement, so the known error doesn't cover it.", "The values leave out spin–orbit coupling.", "The remaining notes are on the crystal's structure and ground state.", "Nearly all the compounds of Ra from which the hull is built are copies of like elements' compounds, so a missing competing phase is likelier than usual.", "The gap of a halide in r²SCAN+rVV10 is typically 25 to 35% too narrow, by our tests."], "values": {"sites": {"Ra": {"Vzz_1e21_V_per_m2": 1.75, "asymmetry": 0.0}, "Cl": {"Vzz_1e21_V_per_m2": -1.15, "asymmetry": 0.0, "Vzz_axis": "along c (towards a neighbouring Ra)", "isotope": "35Cl", "quadrupole_coupling_size_MHz": 2.28, "highest_NQR_line_MHz": 1.14}, "F": {"Vzz_1e21_V_per_m2": 0.019, "asymmetry": 0.0}}}, "structure": {"origin_choice": 2, "cell": {"a": 4.515, "c": 7.337}, "sites": [["Ra", "2c", 0.25, 0.25, 0.2057], ["Cl", "2c", 0.25, 0.25, 0.6525], ["F", "2a", 0.75, 0.25, 0]], "relaxed_in": "r²SCAN+rVV10", "starting_structure": "a guess, made by putting other elements into another crystal's structure, with its cell estimated from like compounds, by learned potentials and a fit to DFT's volumes"}, "ground_state": {"method": "r²SCAN+rVV10", "program": "dft", "energy_above_hull_meV_per_atom": 0, "magnetic_order": "none"}, "notes_on_the_results": {"notes": ["By Löwdin's projections, Cl's p orbital along the axis of Vzz holds 1.83 electrons, and the two across it 1.82 each on average. These counts move charge from anions to cations, so they compare only between sites with like neighbours, and to about 0.03 electron. In our tests an imbalance of under 0.2 electron followed the gradient poorly."]}, "run_times": {"this_property": ["r²SCAN+rVV10 single point with electric field gradients (6 atoms, 256 k-points): 23 s on 4 vCPUs (Intel Xeon).", "r²SCAN+rVV10 single point (6 atoms, 256 k-points): 24 s on 4 vCPUs (Intel Xeon).", "Together these used 3.1 vCPU-minutes."]}}